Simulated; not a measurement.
{"formula": "NaBiMnCl6", "space_group": "P-31c", "property": "altermagnetism and spin splitting", "method": {"name": "r²SCAN+U+rVV10 (U = 1.7 eV on Mn)", "program": "dft", "known_error": "Its classing of a given order agreed with a second analysis for all 137 antiferromagnets in our tests, so it is as sure as the calculated order and structure."}, "notes": ["These values belong to the calculated collinear order, which may well not be the real one, and another order would have others.", "The values leave out spin–orbit coupling.", "The remaining notes are on the crystal's structure and ground state.", "In our tests on five chlorides and bromides, the gap in r²SCAN with a U was up to 1.5 eV too narrow.", "With spin–orbit coupling a gap in r²SCAN+U+rVV10 is usually too narrow, so it needn't be nearer the real one than the gap without.", "r²SCAN+U+rVV10 can choose the wrong magnetic order, or give one to a crystal that really has none."], "caution": "The crystal's structure or ground state is in some doubt; see the notes after the results.", "structure": {"cell": {"a": 6.705, "c": 12.001}, "sites": [["Na", "2b", 0, 0, 0], ["Bi", "2c", "1/3", "2/3", 0.25], ["Mn", "2d", "2/3", "1/3", 0.25], ["Cl", "12i", 0.0203, 0.3602, 0.6277]], "relaxed_in": "r²SCAN+U+rVV10 (U = 1.7 eV on Mn)", "starting_structure": "a calculated one from the Alexandria database"}, "values": {"is_altermagnet": false, "largest_spin_moment_within_a_sphere_μB": 4.5}, "ground_state": {"method": "r²SCAN+U+rVV10", "program": "dft", "energy_above_hull_meV_per_atom": 0, "magnetic_order": "antiferromagnetic", "kind_of_order_is_decided_in_this_method": false}, "notes_on_the_results": {"notes": ["In the calculated order, spins are parallel out to 6.71 Å, and opposed in all of the Mn–Mn pairs at 7.14 Å and in all at 9.80 Å. The real crystal's pattern can be another.", "It isn't an altermagnet, since an inversion takes one spin's atoms to the other's, which makes the two spins' bands the same at every k-point. None of the orders that were searched is one.", "The remaining notes are on the crystal's structure and ground state.", "The magnetic order is undecided, since the lowest states are too close to rank with confidence.", "The gap depends on the order: in r²SCAN+U+rVV10 and on the same k-points, another state, with a net moment of 5.0 μB per formula unit, has a gap that is 0.06 eV narrower."]}}